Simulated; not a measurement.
{"property": "cleavage", "host": "TiAl", "host_structure": "L1₀", "plane": "(0 0 1)", "series": ["The cleavage of L1₀ TiAl", "The cleavage of L1₀ crystals on (0 0 1)"], "definition": "The work of separation is the energy to part the crystal at a cut, per unit area, and so is the sum of the two new faces' energies. The rigid one moves the two sides apart with no atom relaxed, and the traction is its slope with the opening. The cut is the one with the lowest relaxed work that was found in the plane's own cell, and the lowest work also counts any wider cell that was searched. Griffith's toughness is the stress intensity at which a sharp mode-I crack on this plane releases the lowest work, by anisotropic elasticity in plane strain. It is given as a range over the directions of the crack's front. It leaves out lattice trapping and plastic flow, so a ductile metal's real toughness is far higher. The z axis is the plane's normal, so a slab's upper face is (0 0 1).", "method": "r²SCAN in VASP 6.6.1 (a patched build), on 8 atoms that are 16.2 Å thick, in a cell of 2.81 × 2.81 Å, with about 12.5 Å of vacuum once they're apart. The learned potential PET-MAD ranked 1 cut of the plane's own cell, and searched the lowest for other forms, in 58 relaxations from shakes and bursts of heat. It searched 2 doubled cells and the 2×2 one likewise, for reconstructions and stepped cuts, in 466 more. r²SCAN then relaxed the starts that are listed, and every value and structure here is DFT's. No atom was added or removed, and a reconstruction of a longer period would be missed. Proposed forms in which a layer peels off were left out, since in a metastable crystal they begin another phase. So were clean faces on which the search's heat or hard shakes had put an atom on another element's site, or sunk one metal below another, which takes diffusion. The slab's middle, with 2 of its atoms, was held as in the crystal. The rest was relaxed on 100 k-points, and the energy is on 288 k-points, with Methfessel–Paxton smearing of 0.2 eV and, where its faces differ, a dipole correction. A relaxation had that only if the slab has a gap and its two vacuum levels differ by over 1 eV. The closed cell has the same points in the plane, and its cut was opened by lengthening its third vector, with fewer points along that as it opens, which can move the curve's tail by up to 3% of the work. All values are from plane waves to 600 eV and the PAW datasets Ti_sv_GW and Al. Stresses were corrected for the basis's Pulay stress. Moments, parallel on each face, were tried on any d elements among the atoms that lose bonds. A magnetic state is given if it's over 4 meV lower, so where moments are just setting in, a traction can be too high by a few per cent of the peak. PBEsol, RPBE and r²SCAN+rVV10 repeated the key energies, and the traction at r²SCAN's peak, as single points on its structures, strained to their own lattices, but for r²SCAN+rVV10, which is on r²SCAN's. The other functionals had the starting moments of r²SCAN's magnetic states, and tried no others. Bader's charges are from critic2. Neighbours are listed out to 3.43 Å, or to 1.22 times the nearest one's distance if that is more, and gaps are those on the k-mesh. There is no spin–orbit coupling, zero-point motion or temperature.", "known_errors": "The main method missed its check against published measurements, most of them taken from abstracts or at second hand: Griffith's toughness was off by 64% (1.3 MPa√m) at the median of 12 measured planes of metallic crystals, and too low in 9, as plastic flow adds to the real one, and the order was right in 60% of the pairs whose measurements differ by over 30%. The plane of lowest toughness was one that is seen to cleave most readily in 36 of 47 crystals. In a sample of planes, a finer k-mesh or a thicker slab moved the work by under 1%, but by 3% where a face reconstructs deeply. Single points in a second code, our DFT code, on the same structures gave most works within 2%, and all within about 4%. With dispersion a slab still attracts its images: twice the vacuum raised such functionals' works by up to 0.013 J/m², which is 3% of a layered crystal's. A harder search of the wider cells was then added wherever a wider form competes, except in metallic elements, but such a plane may have a still lower one. The traction is that of the cut of the lowest rigid work, and on the learned potential another cut's peak is over 10% lower in 4% of planes.", "doubts": ["Some of these results are doubtful; see the notes after them."], "rigid_work_of_separation_J_per_m2": {"r2SCAN": 4.6, "PBEsol": 4.7, "RPBE": 4.07, "r2SCAN+rVV10": 4.95}, "relaxed_work_of_separation_J_per_m2": {"r2SCAN": 4.5, "PBEsol": 4.61, "RPBE": 3.98, "r2SCAN+rVV10": 4.85}, "agreement_on_the_lowest_work": "The methods span 0.87 J/m², or 19% of their mean size.", "peak_traction_GPa": {"r2SCAN": 25.1, "PBEsol": 23.7, "RPBE": 21.2, "r2SCAN+rVV10": 25.7}, "agreement_on_the_traction": "The methods span 4.5 GPa, or 19% of their mean size.", "opening_at_the_peak_r2SCAN_ang": 0.8, "Griffith_toughness_r2SCAN_MPa_sqrt_m": [0.93, 0.95], "stiffness_along_the_normal_r2SCAN_GPa": 185, "cut": {"bonds_broken_in_the_cell": "4 Ti–Al of 2.84 Å", "outermost_atoms": "1 Ti on the upper face and 1 Al on the lower", "gap_between_its_atomic_planes_ang": 2.03, "bonds_broken_per_nm2": 50.6, "rigid_work_per_broken_bond_r2SCAN_eV": 0.57}, "perfect_crystal_r2SCAN": {"space_group": "P4/mmm (123)", "conventional_cell_to_which_the_indices_refer": {"a_ang": 3.975, "c_ang": 4.062}, "atoms": [{"element": "Al", "neighbours_ang": "4 Al at 2.811, 8 Ti at 2.842", "bader_charge_e": -0.74}, {"element": "Ti", "neighbours_ang": "4 Ti at 2.811, 8 Al at 2.842", "bader_charge_e": 0.74}]}, "rigid_opening_r2SCAN": {"columns": ["opening_ang", "energy_J_per_m2", "traction_GPa", "largest_moment_muB"], "rows": ["0 | 0.0 | 0.02 | –", "0.15 | 0.078 | 9.66 | –", "0.3 | 0.278 | 16.3 | –", "0.45 | 0.512 | 20.9 | 0.75", "0.6 | 0.851 | 23.8 | 0.76", "0.8 | 1.346 | 25.1 | 0.77", "1.05 | 1.965 | 23.8 | 0.78", "1.4 | 2.734 | 19.8 | 0.78", "1.9 | 3.565 | 13.4 | 0.78", "2.6 | 4.228 | 5.72 | 0.79", "3.6 | 4.518 | 1.11 | 0.87", "apart | 4.599 | – | 0.87"]}, "starts_on_the_coarser_mesh_r2SCAN": [{"start": "the rigid cut", "work_J_per_m2": 4.68}, {"start": "a trial of moments", "work_J_per_m2": 4.5, "ended": "as the one given"}, {"start": "a shake of the best", "work_J_per_m2": 4.5}], "relaxed_slab_r2SCAN": {"work_function_eV": {"upper_face": 4.21, "lower_face": 4.11}, "moment_muB_per_cell": 1.88, "outermost_atoms_of_the_upper_face": [{"element": "Ti", "depth_ang": 0.0, "moved_outwards_ang": -0.07, "moved_sideways_ang": 0.0, "neighbours_ang": "4 Al at 2.795, 4 Ti at 2.811", "bader_charge_e": 0.43, "moment_muB": 0.86}, {"element": "Al", "depth_ang": 1.97, "moved_outwards_ang": -0.01, "moved_sideways_ang": 0.0, "neighbours_ang": "4 Ti at 2.795, 4 Al at 2.811, 4 Ti at 2.830", "bader_charge_e": -0.8, "moment_muB": -0.02}], "outermost_atoms_of_the_lower_face": [{"element": "Al", "depth_ang": 0.0, "moved_outwards_ang": -0.11, "moved_sideways_ang": 0.0, "neighbours_ang": "4 Ti at 2.737, 4 Al at 2.811", "bader_charge_e": -0.35, "moment_muB": 0.0}, {"element": "Ti", "depth_ang": 1.88, "moved_outwards_ang": 0.04, "moved_sideways_ang": 0.0, "neighbours_ang": "4 Al at 2.737, 4 Ti at 2.811, 4 Al at 2.871", "bader_charge_e": 0.72, "moment_muB": 0.0}], "structure": {"cell_ang": [[2.811, 0.0, 0.0], [0.0, 2.811, 0.0], [0.0, 0.0, 26.7]], "atoms_ang": ["Al -1.405 -1.405 6.365", "Ti 0.000 0.000 8.246", "Al -1.405 -1.405 10.318", "Ti 0.000 0.000 12.343", "Al -1.405 -1.405 14.374", "Ti 0.000 0.000 16.415", "Al -1.405 -1.405 18.430", "Ti 0.000 0.000 20.396"]}}, "notes_on_the_results": {"doubts": ["From either of two starts, a single point for PBEsol's value kept under half the moments of the state that it repeats, so it may be another magnetic state's.", "From either of two starts, a single point for RPBE's value kept under half the moments of the state that it repeats, so it may be another magnetic state's.", "r²SCAN gave the host's atoms at the faces moments of up to 0.87 μB, though the crystal isn't a magnet. It tends to overstate metals' magnetism."]}, "run_times": ["r²SCAN relaxation of the crystal, in VASP (2 atoms): 382 s on 16 vCPUs (AMD EPYC).", "a search of cuts and their faces on the learned potential PET-MAD (8 atoms): 112 s on 16 vCPUs (AMD EPYC).", "r²SCAN relaxation of a slab, in VASP, 2 runs (8 atoms): 446 to 522 s each on 16 vCPUs (AMD EPYC).", "r²SCAN relaxation of a slab, from a shake, in VASP (8 atoms): 770 s on 16 vCPUs (AMD EPYC).", "r²SCAN single point of the closed cell, in VASP (8 atoms): 154 s on 16 vCPUs (AMD EPYC).", "r²SCAN single point of a slab, in VASP, 2 runs (8 atoms): 521 to 617 s each on 16 vCPUs (AMD EPYC).", "r²SCAN single point of a partly opened cut, in VASP, 10 runs (8 atoms): 147 to 831 s each on 16 vCPUs (AMD EPYC, Intel Xeon).", "PBEsol relaxation of the crystal, in VASP (2 atoms): 45 s on 16 vCPUs (AMD EPYC).", "PBEsol single point of the closed cell, in VASP (8 atoms): 54 s on 16 vCPUs (AMD EPYC).", "PBEsol single point of a slab, in VASP, 4 runs (8 atoms): 217 to 452 s each on 16 vCPUs (AMD EPYC, Intel Xeon).", "PBEsol single point of a partly opened cut, in VASP, 2 runs (8 atoms): 143 to 211 s each on 16 vCPUs (AMD EPYC).", "RPBE relaxation of the crystal, in VASP (2 atoms): 51 s on 16 vCPUs (AMD EPYC).", "RPBE single point of the closed cell, in VASP (8 atoms): 76 s on 16 vCPUs (AMD EPYC).", "RPBE single point of a slab, in VASP, 4 runs (8 atoms): 217 to 333 s each on 16 vCPUs (AMD EPYC).", "RPBE single point of a partly opened cut, in VASP, 2 runs (8 atoms): 216 to 218 s each on 16 vCPUs (AMD EPYC).", "r²SCAN+rVV10 single point of the closed cell, in VASP (8 atoms): 128 s on 16 vCPUs (AMD EPYC).", "r²SCAN+rVV10 single point of a slab, in VASP, 2 runs (8 atoms): 633 to 776 s each on 16 vCPUs (AMD EPYC, Intel Xeon).", "r²SCAN+rVV10 single point of a partly opened cut, in VASP (8 atoms): 941 s on 16 vCPUs (AMD EPYC).", "a search of faces in a wider cell on the learned potential PET-MAD, 3 runs (16 to 32 atoms): 175 to 661 s each on 16 vCPUs (AMD EPYC).", "r²SCAN phonons and stiffness of the unstrained crystal, in VASP (32 atoms): 2,165 s on 32 vCPUs (AMD EPYC)."]}